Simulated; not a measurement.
{"formula": "YNbO4", "space_group": "C2/c", "property": "vacancy", "of": {"defect": "Nb vacancy", "ends_as": "O on Nb's site beside a vacancy of O", "charge": 0}, "method": {"name": "r²SCAN supercell, relaxed in a fixed cell", "program": "our DFT code", "known_error": "In 25 pure metals the vacancy's energy was 0.3 eV from the measured one on average and up to 1.1 eV off, and five vacancies other than O's in compounds with a gap were 0.2 to 1.1 eV too low; no alloy or metallic compound was checked, and of magnetic compounds only two oxides, whose O vacancies were 0.3 and 0.9 eV too high."}, "notes": ["It is in a supercell of 72 atoms that repeats every 10.1 Å.", "In the compound the chemical potential of Nb is at most its element's, and wherever it is lower, the vacancy costs less by as much.", "Only the neutral defect was calculated, though in a crystal with a gap a charged one may cost less.", "The remaining notes are on the crystal's structure and ground state.", "In a wide-gap oxide of Ti, V, Nb, Ta, Mo or W, the gap in r²SCAN is typically 0 to 15% below the measured edge of absorption, by our tests."], "caution": "Some of these results are doubtful; see the notes after them.", "values": {"formation_energy_with_its_atom_put_in_its_element_eV": 14.18, "the_same_with_no_atom_moved_eV": 18.55, "element_as": "bcc Nb (space group Im-3m)", "change_of_net_moment_muB": 1.0, "is_lower_by_another_search": true}, "structure": {"cell": {"a": 7.084, "b": 10.984, "c": 5.093, "beta": 131.81}, "sites": [["Y", "4e", 0, 0.1284, 0.25], ["Nb", "4e", 0, 0.6081, 0.25], ["O", "8f", 0.1604, 0.2896, 0.6617], ["O", "8f", 0.2469, 0.4676, 0.2016]], "relaxed_in": "r²SCAN", "starting_structure": "a measured one from the Crystallography Open Database"}, "ground_state": {"method": "r²SCAN", "program": "our DFT code", "energy_above_hull_meV_per_atom": 0, "magnetic_order": "none"}, "notes_on_the_results": {"notes": ["Relaxing moves the nearest atoms: 4 O by between 1.45 Å inwards and 0.35 Å outwards. That counts only the distance from the site, and the whole move is up to 2.04 Å. One O atom moves into the empty site and leaves its own, so the defect is an antisite beside a vacancy of O. The distances that shorten by 0.4 Å or more, to under 3.6 Å, are 1 Nb–O from 2.47 to 2.00 Å, 1 O–O from 3.08 to 1.35 Å, 1 O–O from 2.91 to 1.35 Å, 2 O–Y from 4.23 to 3.52 Å, 1 O–O from 2.95 to 2.26 Å, 1 O–O from 3.46 to 2.62 Å and 1 more, which may include new bonds.", "The crystal's gap in r²SCAN is 4.14 eV, and the vacancy leaves 2.0 electrons in it, about 0.4 eV above the valence band, and 1.0 empty states in it, about 1.9 eV above the valence band. Further filled levels lie up to about 0.2 eV above the valence band.", "Many real oxides, nitrides and halides trap a hole on one or two anions beside a cation's vacancy, and a functional without exact exchange tends to spread it. So such a vacancy's empty levels may lie much deeper in the gap, and nothing here shows that it is a shallow acceptor.", "A learned potential (PET-OMat) gave DFT its first guess. It also pushed the atoms around this vacancy to look for other minima, and the lowest that it reached in that way led DFT to the form that counts. Such a search can miss a still lower one. Six further starting structures for DFT had a new bond or two between the vacancy's anions. Those gave no clearly lower form. Also relaxed: the same site from a starting structure with bonded anions, 0.32 eV higher (its largest move is O's 1.12 Å, its shortest new contact is O–O at 1.38 Å and its highest filled level lies about 1.8 eV above the valence band); the same site from a starting structure with bonded anions, 0.82 eV higher (its largest move is O's 0.94 Å, its shortest new contact is O–O at 1.20 Å and its highest filled level lies about 0.6 eV above the valence band); the same site from a starting structure with bonded anions, 1.07 eV higher (its largest move is O's 1.12 Å, its shortest new contact is O–O at 1.31 Å and its highest filled level lies about 0.5 eV above the valence band); the same site from a starting structure with bonded anions, 1.65 eV higher; the same site from a starting structure with bonded anions, 2.54 eV higher; the same site from the undistorted crystal, 2.97 eV higher.", "Our separate study of its charges, by VASP in the same functional, gave the neutral vacancy 13.35 eV against its element. So a lower form may have been missed here, though that study's supercell and single k-point may account for a few tenths of an eV."]}, "run_times": {"this_property": ["The learned potential PET-OMat, relaxations of a supercell with a vacancy (71 atoms, 1 defect position): 78 s on 16 vCPUs (AMD EPYC).", "Our DFT code, r²SCAN relaxation in a fixed cell, 16 runs (9 k-points): from 34 s (71 atoms, 10 steps) to 2.7 min (71 atoms, spin-polarised, 10 steps) on 16 vCPUs (AMD EPYC), summing to 18 min.", "Our DFT code, r²SCAN relaxation in a fixed cell (71 atoms, 9 k-points, spin-polarised, 7 steps): 5 s on one H100 GPU.", "Our DFT code, r²SCAN single point, 16 runs (71 atoms, spin-polarised): from 31 s (9 k-points) to 2.0 min (24 k-points) on 16 vCPUs (AMD EPYC), summing to 12 min.", "Our DFT code, r²SCAN single point, 4 runs: from 6 s (12 atoms, 54 k-points) to 2.0 min (71 atoms, 9 k-points, spin-polarised) on 4 vCPUs (Intel Xeon), summing to 4.2 min.", "Together these used 8.7 vCPU-hours and 5 s of an H100.", "Its runs, timed or not, include those on the perfect crystal, but not any shared ones behind its element's energy."]}}